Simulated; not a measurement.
{"formula": "Ti6Pd5Sn", "space_group": "Cmmm", "property": "a calculation that gave no result", "of": {"calculation": "magnetocrystalline anisotropy", "settings": {"functional": "r2SCAN", "self-consistent": false}}, "method": {"name": "magnetocrystalline anisotropy, for the crystal as relaxed in r²SCAN", "program": "dft"}, "notes": ["The remaining notes are on the crystal's structure and ground state.", "r²SCAN can give a metal moments that are too large, or that the real one lacks, and can choose the wrong order."], "caution": "The crystal's structure or ground state is in some doubt; see the notes after the results.", "structure": {"cell": {"a": 3.995, "b": 12.083, "c": 7.98}, "sites": [["Ti", "4k", 0, 0, 0.2337], ["Ti", "8n", 0, 0.3301, 0.2445], ["Pd", "2b", 0.5, 0, 0], ["Pd", "4i", 0, 0.1675, 0], ["Pd", "4j", 0, 0.1674, 0.5], ["Sn", "2c", 0.5, 0, 0.5]], "relaxed_in": "r²SCAN", "starting_structure": "a calculated one from the Alexandria database"}, "ground_state": {"method": "r²SCAN", "program": "dft", "energy_above_hull_meV_per_atom": 38, "magnetic_order": "antiferromagnetic", "kind_of_order_is_decided_in_this_method": false}, "notes_on_the_results": {"notes": ["The anisotropy is not settled, since the spins' response to spin–orbit coupling could not be solved.", "The remaining notes are on the crystal's structure and ground state.", "The magnetic order is undecided, since the lowest states are too close to rank with confidence."]}, "run_times": {"this_calculation": ["r²SCAN single point with force-theorem magnetic anisotropy, stopped by an error (12 atoms, 300 k-points, spin-polarised): 5.1 min on 16 vCPUs (Intel Xeon)."]}}